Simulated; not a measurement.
{"series": "On bare CuO(111), a reagent hands one Cl to one Cu atom, while the rest of it bonds to an O atom", "what_changes": "the reagent", "about": "These values are gathered from the members' own records, and the series may have further members that aren't given here. A pair of members is compared in the methods that have both. The methods disagree on it if two put it in opposite orders, each by more than any stated margin, and it's otherwise too close to tell if one is within that margin. Signs are counted likewise. A percentage is null where the mean size is within the margin. Agreement between methods doesn't show that they're right.", "quantities": [{"quantity": "the adsorption energy, in eV", "methods_and_checks": ["A model of a step in thermal atomic layer etching. Materials and reagents are varied systematically, so this pair needn't be a known or workable etch. A star marks what is bound to the surface. Each gas is the one written molecule, though some would condense or form dimers, as those of Al and Ga do strongly. Plane-wave PAW DFT on slabs in the DFT code, with no zero-point terms. A learned potential proposed the structures, r²SCAN+rVV10 converged them, and any other method is a single point on those. This sort of step hasn't been checked against measurements on surfaces. RPBE has no dispersion term, so can put a state that dispersion binds, as it does a large adsorbed molecule, far too high. The methods' agreement is therefore also counted without it. A search with twice the effort and another seed led DFT to a highest saddle or a product over 0.1 eV lower in 8 of 28 repeated cases (by up to 1.19 eV), and to another sort of outcome in 3. On bare oxides alone, it found a lower one in 4 of 7. Products in which the halogen has also taken the site of one of the surface's O weren't sought, so the series leave out the few that turned up. "], "members": [{"member": "SOCl₂", "note": "O* + SOCl₂ → O–SOCl* + Cl*. RPBE and rev-vdW-DF2 are less sure here. Its own record lists a doubt. Its path starts with one bond already parted, for which no saddle was located.", "r²SCAN+rVV10": -0.97, "HSE06-D3(BJ)": -0.98, "rev-vdW-DF2": -0.57, "RPBE": 0.14}, {"member": "SO₂Cl₂", "note": "O* + SO₂Cl₂ → O–SO₂Cl* + Cl*. RPBE and rev-vdW-DF2 are less sure here. Its own record lists a doubt.", "r²SCAN+rVV10": -0.71, "HSE06-D3(BJ)": -0.74, "rev-vdW-DF2": -0.35, "RPBE": 0.47}], "agreement": {"margin": 0.03, "all methods but RPBE": {"on_each_member's_sign": {"agree": 2, "disagree": 0}, "on_each_pair's_order": {"agree": 1, "disagree": 0}}, "all methods": {"on_each_member's_sign": {"agree": 0, "disagree": 2}, "on_each_pair's_order": {"agree": 1, "disagree": 0}}, "HSE06-D3(BJ) against r²SCAN+rVV10": {"on_each_member's_sign": {"agree": 2, "disagree": 0}, "on_each_pair's_order": {"agree": 1, "disagree": 0}, "mean_difference": -0.02, "mean_absolute_difference_as_percent_of_the_mean_size": 2.4, "mean_absolute_difference_in_changes_between_members_as_percent_of_their_mean_size": 7.7}, "rev-vdW-DF2 against r²SCAN+rVV10": {"on_each_member's_sign": {"agree": 2, "disagree": 0}, "on_each_pair's_order": {"agree": 1, "disagree": 0}, "mean_difference": 0.38, "mean_absolute_difference_as_percent_of_the_mean_size": 45.2, "mean_absolute_difference_in_changes_between_members_as_percent_of_their_mean_size": 15.4}, "RPBE against r²SCAN+rVV10": {"on_each_member's_sign": {"agree": 0, "disagree": 2}, "on_each_pair's_order": {"agree": 1, "disagree": 0}, "mean_difference": 1.15, "mean_absolute_difference_as_percent_of_the_mean_size": 136.3, "mean_absolute_difference_in_changes_between_members_as_percent_of_their_mean_size": 26.9}}}, {"quantity": "the reaction energy, in eV", "methods_and_checks": ["A model of a step in thermal atomic layer etching. Materials and reagents are varied systematically, so this pair needn't be a known or workable etch. A star marks what is bound to the surface. Each gas is the one written molecule, though some would condense or form dimers, as those of Al and Ga do strongly. Plane-wave PAW DFT on slabs in the DFT code, with no zero-point terms. A learned potential proposed the structures, r²SCAN+rVV10 converged them, and any other method is a single point on those. This sort of step hasn't been checked against measurements on surfaces. RPBE has no dispersion term, so can put a state that dispersion binds, as it does a large adsorbed molecule, far too high. The methods' agreement is therefore also counted without it. A search with twice the effort and another seed led DFT to a highest saddle or a product over 0.1 eV lower in 8 of 28 repeated cases (by up to 1.19 eV), and to another sort of outcome in 3. On bare oxides alone, it found a lower one in 4 of 7. Products in which the halogen has also taken the site of one of the surface's O weren't sought, so the series leave out the few that turned up. "], "members": [{"member": "SOCl₂", "note": "O* + SOCl₂ → O–SOCl* + Cl*. RPBE and rev-vdW-DF2 are less sure here. It's to the product of this one path. Its own record lists a doubt. ", "r²SCAN+rVV10": -2.47, "HSE06-D3(BJ)": -2.66, "rev-vdW-DF2": -1.67, "RPBE": -0.67}, {"member": "SO₂Cl₂", "note": "O* + SO₂Cl₂ → O–SO₂Cl* + Cl*. In its product 2 of the slab's own bonds to O have also parted. RPBE and rev-vdW-DF2 are less sure here. It's to the lowest product that was found, and not the path's own. Its own record lists a doubt. r²SCAN+rVV10 chose that product, and in HSE06-D3(BJ) the path's own is lower.", "r²SCAN+rVV10": -2.75, "rev-vdW-DF2": -2.34, "RPBE": -1.47}]}]}